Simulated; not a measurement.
{"series": "Responses to fields and strains: HfO2 with 1 Y on cation sites and 1 X on cation sites, in a cell of 32 formula units, stress-free", "what_changes": "the element X", "about": "These values are gathered from the members' own records, and the series may have further members that aren't given here. A pair of members is compared in the methods that have both. The methods disagree on it if two put it in opposite orders, each by more than any stated margin, and it's otherwise too close to tell if one is within that margin. Signs are counted likewise. A percentage is null where the mean size is within the margin. Agreement between methods doesn't show that they're right.", "quantities": [{"quantity": "the polar phase's mean static permittivity", "methods_and_checks": ["DFT, for one domain at 0 K, from structures that the learned potential PET-MAD proposed. Each functional has its own relaxations. Against measurements, the static permittivity of stress-free cells in r²SCAN+rVV10 had errors of −31 to +145% (8 values) in HfO2 and its alloys and −11 to +27% (6 values) in ZrO2 and its alloys."], "members": [{"member": "Nb", "r²SCAN+rVV10": 21.5, "r²SCAN": 22.3, "PBEsol": 22.9, "LDA": 21.6, "HSE06": 21.5}, {"member": "Ta", "r²SCAN+rVV10": 21.3, "r²SCAN": 22.0, "PBEsol": 22.6, "LDA": 21.4, "HSE06": 21.2}, {"member": "V", "r²SCAN+rVV10": 23.8, "r²SCAN": 24.2, "PBEsol": 25.7, "LDA": 25.6, "HSE06": 23.3}, {"member": "P", "r²SCAN+rVV10": 21.3, "r²SCAN": 22.1, "PBEsol": 22.7, "LDA": 21.4, "HSE06": 21.5}], "agreement": {"margin": 0.2, "all methods": {"on_each_member's_sign": {"agree": 4, "disagree": 0}, "on_each_pair's_order": {"agree": 3, "disagree": 0, "too_close_to_tell": 3}}, "r²SCAN against r²SCAN+rVV10": {"on_each_member's_sign": {"agree": 4, "disagree": 0}, "on_each_pair's_order": {"agree": 3, "disagree": 0, "too_close_to_tell": 3}, "mean_difference": 0.675, "mean_absolute_difference_as_percent_of_the_mean_size": 3.1, "mean_absolute_difference_in_changes_between_members_as_percent_of_their_mean_size": 16.9}, "PBEsol against r²SCAN+rVV10": {"on_each_member's_sign": {"agree": 4, "disagree": 0}, "on_each_pair's_order": {"agree": 3, "disagree": 0, "too_close_to_tell": 3}, "mean_difference": 1.5, "mean_absolute_difference_as_percent_of_the_mean_size": 6.8, "mean_absolute_difference_in_changes_between_members_as_percent_of_their_mean_size": 23.4}, "LDA against r²SCAN+rVV10": {"on_each_member's_sign": {"agree": 4, "disagree": 0}, "on_each_pair's_order": {"agree": 3, "disagree": 0, "too_close_to_tell": 3}, "mean_difference": 0.525, "mean_absolute_difference_as_percent_of_the_mean_size": 2.4, "mean_absolute_difference_in_changes_between_members_as_percent_of_their_mean_size": 66.2}, "HSE06 against r²SCAN+rVV10": {"on_each_member's_sign": {"agree": 4, "disagree": 0}, "on_each_pair's_order": {"agree": 3, "disagree": 0, "too_close_to_tell": 3}, "mean_difference": -0.1, "mean_absolute_difference_as_percent_of_the_mean_size": 0.9, "mean_absolute_difference_in_changes_between_members_as_percent_of_their_mean_size": 28.6}}}, {"quantity": "the polar phase's e33, in C/m²", "methods_and_checks": ["DFT, for one domain at 0 K, from structures that the learned potential PET-MAD proposed. Each functional has its own relaxations. Signs are for an axis along the polarisation, as counted from the fluorite structure. This quantity wasn't checked against measurements in HfO2 or ZrO2."], "members": [{"member": "Nb", "r²SCAN+rVV10": -1.42, "r²SCAN": -1.31, "PBEsol": -1.35, "LDA": -1.49, "HSE06": -1.33}, {"member": "Ta", "r²SCAN+rVV10": -1.42, "r²SCAN": -1.31, "PBEsol": -1.35, "LDA": -1.49, "HSE06": -1.32}, {"member": "V", "r²SCAN+rVV10": -1.64, "r²SCAN": -1.53, "PBEsol": -1.57, "LDA": -2.36, "HSE06": -1.52}, {"member": "P", "r²SCAN+rVV10": -1.22, "r²SCAN": -1.14, "PBEsol": -1.15, "LDA": -1.29, "HSE06": -1.17}], "agreement": {"margin": 0.015, "all methods": {"on_each_member's_sign": {"agree": 4, "disagree": 0}, "on_each_pair's_order": {"agree": 5, "disagree": 0, "too_close_to_tell": 1}}, "r²SCAN against r²SCAN+rVV10": {"on_each_member's_sign": {"agree": 4, "disagree": 0}, "on_each_pair's_order": {"agree": 5, "disagree": 0, "too_close_to_tell": 1}, "mean_difference": 0.102, "mean_absolute_difference_as_percent_of_the_mean_size": 7.2, "mean_absolute_difference_in_changes_between_members_as_percent_of_their_mean_size": 7.1}, "PBEsol against r²SCAN+rVV10": {"on_each_member's_sign": {"agree": 4, "disagree": 0}, "on_each_pair's_order": {"agree": 5, "disagree": 0, "too_close_to_tell": 1}, "mean_difference": 0.07, "mean_absolute_difference_as_percent_of_the_mean_size": 4.9, "mean_absolute_difference_in_changes_between_members_as_percent_of_their_mean_size": 0.0}, "LDA against r²SCAN+rVV10": {"on_each_member's_sign": {"agree": 4, "disagree": 0}, "on_each_pair's_order": {"agree": 5, "disagree": 0, "too_close_to_tell": 1}, "mean_difference": -0.233, "mean_absolute_difference_as_percent_of_the_mean_size": 16.3, "mean_absolute_difference_in_changes_between_members_as_percent_of_their_mean_size": 154.8}, "HSE06 against r²SCAN+rVV10": {"on_each_member's_sign": {"agree": 4, "disagree": 0}, "on_each_pair's_order": {"agree": 5, "disagree": 0, "too_close_to_tell": 1}, "mean_difference": 0.09, "mean_absolute_difference_as_percent_of_the_mean_size": 6.3, "mean_absolute_difference_in_changes_between_members_as_percent_of_their_mean_size": 17.5}}}, {"quantity": "the polar phase's d33 with its plane clamped, in pm/V", "methods_and_checks": ["DFT, for one domain at 0 K, from structures that the learned potential PET-MAD proposed. Each functional has its own relaxations. Signs are for an axis along the polarisation, as counted from the fluorite structure. This quantity wasn't checked against measurements in HfO2 or ZrO2."], "members": [{"member": "Nb", "r²SCAN+rVV10": -3.57, "r²SCAN": -3.26, "PBEsol": -3.55, "LDA": -3.76, "HSE06": -3.27}, {"member": "Ta", "r²SCAN+rVV10": -3.56, "r²SCAN": -3.24, "PBEsol": -3.53, "LDA": -3.75, "HSE06": -3.24}, {"member": "V", "r²SCAN+rVV10": -4.22, "r²SCAN": -3.95, "PBEsol": -4.22, "LDA": -7.28, "HSE06": -3.91}, {"member": "P", "r²SCAN+rVV10": -3.28, "r²SCAN": -3.1, "PBEsol": -3.22, "LDA": -3.48, "HSE06": -3.16}], "agreement": {"margin": 0.05, "all methods": {"on_each_member's_sign": {"agree": 4, "disagree": 0}, "on_each_pair's_order": {"agree": 5, "disagree": 0, "too_close_to_tell": 1}}, "r²SCAN against r²SCAN+rVV10": {"on_each_member's_sign": {"agree": 4, "disagree": 0}, "on_each_pair's_order": {"agree": 5, "disagree": 0, "too_close_to_tell": 1}, "mean_difference": 0.27, "mean_absolute_difference_as_percent_of_the_mean_size": 7.4, "mean_absolute_difference_in_changes_between_members_as_percent_of_their_mean_size": 16.3}, "PBEsol against r²SCAN+rVV10": {"on_each_member's_sign": {"agree": 4, "disagree": 0}, "on_each_pair's_order": {"agree": 5, "disagree": 0, "too_close_to_tell": 1}, "mean_difference": 0.0275, "mean_absolute_difference_as_percent_of_the_mean_size": 0.8, "mean_absolute_difference_in_changes_between_members_as_percent_of_their_mean_size": 6.7}, "LDA against r²SCAN+rVV10": {"on_each_member's_sign": {"agree": 4, "disagree": 0}, "on_each_pair's_order": {"agree": 5, "disagree": 0, "too_close_to_tell": 1}, "mean_difference": -0.91, "mean_absolute_difference_as_percent_of_the_mean_size": 24.9, "mean_absolute_difference_in_changes_between_members_as_percent_of_their_mean_size": 304.6}, "HSE06 against r²SCAN+rVV10": {"on_each_member's_sign": {"agree": 4, "disagree": 0}, "on_each_pair's_order": {"agree": 5, "disagree": 0, "too_close_to_tell": 1}, "mean_difference": 0.262, "mean_absolute_difference_as_percent_of_the_mean_size": 7.2, "mean_absolute_difference_in_changes_between_members_as_percent_of_their_mean_size": 21.6}}}, {"quantity": "the tetragonal phase's mean static permittivity", "methods_and_checks": ["DFT, for one domain at 0 K, from structures that the learned potential PET-MAD proposed. Each functional has its own relaxations. Against measurements, the static permittivity of stress-free cells in r²SCAN+rVV10 had errors of −31 to +145% (8 values) in HfO2 and its alloys and −11 to +27% (6 values) in ZrO2 and its alloys."], "members": [{"member": "Nb", "r²SCAN+rVV10": 72.0, "r²SCAN": 173.1, "PBEsol": 77.7, "LDA": 53.3, "HSE06": 74.2}, {"member": "Ta", "note": "In r²SCAN and HSE06 the tetragonal cell has distorted with the cell's own period, and only 63 to 70% of the Hf and Zr that could have eight bonds keep them. That can halve its permittivity. The other methods are in a less distorted form. In r²SCAN+rVV10 the tetragonal cell would deform if it were wholly free, so its permittivity is only that of a held cell. The other methods weren't tested for that.", "PBEsol": 88.6, "LDA": 61.0, "HSE06": 58.5}, {"member": "V", "note": "In every method the tetragonal cell has distorted with the cell's own period, and only 33 to 67% of the Hf and Zr that could have eight bonds keep them. That can halve its permittivity. In r²SCAN+rVV10 the tetragonal cell would deform if it were wholly free, so its permittivity is only that of a held cell. The other methods weren't tested for that. The tetragonal phase's ions don't respond linearly to fields of ±1 MV/cm in r²SCAN+rVV10, so its linear values may hold only for much smaller ones.", "PBEsol": 34.7, "LDA": 41.4, "HSE06": 31.4}, {"member": "P", "note": "In r²SCAN+rVV10, r²SCAN, PBEsol and HSE06 the tetragonal cell has distorted with the cell's own period, and only 47 to 70% of the Hf and Zr that could have eight bonds keep them. That can halve its permittivity. The other methods are in a less distorted form. In r²SCAN+rVV10 the tetragonal cell would deform if it were wholly free, so its permittivity is only that of a held cell. The other methods weren't tested for that.", "PBEsol": 42.5, "LDA": 41.9, "HSE06": 35.1}]}, {"quantity": "the monoclinic phase's mean static permittivity", "methods_and_checks": ["DFT, for one domain at 0 K, from structures that the learned potential PET-MAD proposed. Each functional has its own relaxations. Against measurements, the static permittivity of stress-free cells in r²SCAN+rVV10 had errors of −31 to +145% (8 values) in HfO2 and its alloys and −11 to +27% (6 values) in ZrO2 and its alloys."], "members": [{"member": "Nb", "r²SCAN+rVV10": 17.8, "r²SCAN": 18.1, "PBEsol": 18.7, "LDA": 17.9, "HSE06": 17.4}, {"member": "Ta", "r²SCAN+rVV10": 17.6, "r²SCAN": 17.9, "PBEsol": 18.5, "LDA": 17.7, "HSE06": 17.2}, {"member": "V", "r²SCAN+rVV10": 19.0, "r²SCAN": 19.3, "PBEsol": 19.9, "LDA": 18.8, "HSE06": 18.5}, {"member": "P", "r²SCAN+rVV10": 17.0, "r²SCAN": 17.4, "PBEsol": 17.9, "LDA": 17.0, "HSE06": 16.8}], "agreement": {"margin": 0.2, "all methods": {"on_each_member's_sign": {"agree": 4, "disagree": 0}, "on_each_pair's_order": {"agree": 5, "disagree": 0, "too_close_to_tell": 1}}, "r²SCAN against r²SCAN+rVV10": {"on_each_member's_sign": {"agree": 4, "disagree": 0}, "on_each_pair's_order": {"agree": 5, "disagree": 0, "too_close_to_tell": 1}, "mean_difference": 0.325, "mean_absolute_difference_as_percent_of_the_mean_size": 1.8, "mean_absolute_difference_in_changes_between_members_as_percent_of_their_mean_size": 4.8}, "PBEsol against r²SCAN+rVV10": {"on_each_member's_sign": {"agree": 4, "disagree": 0}, "on_each_pair's_order": {"agree": 5, "disagree": 0, "too_close_to_tell": 1}, "mean_difference": 0.9, "mean_absolute_difference_as_percent_of_the_mean_size": 5.0, "mean_absolute_difference_in_changes_between_members_as_percent_of_their_mean_size": 0.0}, "LDA against r²SCAN+rVV10": {"on_each_member's_sign": {"agree": 4, "disagree": 0}, "on_each_pair's_order": {"agree": 5, "disagree": 0, "too_close_to_tell": 1}, "mean_difference": 0.0, "mean_absolute_difference_as_percent_of_the_mean_size": 0.6, "mean_absolute_difference_in_changes_between_members_as_percent_of_their_mean_size": 16.1}, "HSE06 against r²SCAN+rVV10": {"on_each_member's_sign": {"agree": 4, "disagree": 0}, "on_each_pair's_order": {"agree": 5, "disagree": 0, "too_close_to_tell": 1}, "mean_difference": -0.375, "mean_absolute_difference_as_percent_of_the_mean_size": 2.1, "mean_absolute_difference_in_changes_between_members_as_percent_of_their_mean_size": 14.5}}}]}